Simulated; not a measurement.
{"material": "amorphous Ti₃₀Nb₂₆Ta₂₄Bi₂₀ oxide", "nominal_atomic_percent": {"Bi": 6.35, "Nb": 8.25, "O": 68.25, "Ta": 7.62, "Ti": 9.52}, "how_its_cells_were_made": "The learned potential PET-MAD-S 1.6 cooled 6 melts of about 99 atoms (starting temperature 3600 to 4400 K) at 78 to 98 K/ps, with its pressure corrected to DFT's, to 45% of their starting temperature, and then to 300 K in a few ps. VASP, in r²SCAN+rVV10 without spin, then relaxed each glass's atoms and volume at 0 K. Springs kept the hot anions from pairing. So fast a quench leaves more disorder than a real glass has, and the composition may really crystallise or unmix.", "cell": "Number 3 of 6. One cell's values scatter about the glass's.", "atoms_in_the_cell": {"Bi": 6, "Nb": 8, "O": 67, "Ta": 8, "Ti": 9}, "structure": {"method": "A learned potential's quench, last relaxed in r²SCAN+rVV10 by our DFT code.", "cubic_cell_side_angstrom": 11.309, "positions_angstrom": {"Bi": [[10.65, 2.89, 6.79], [2.07, 10.63, 1.85], [8.56, 8.81, 5.68], [10.06, 1.41, 0.3], [4.8, 5.37, 1.93], [1.82, 7.71, 7.64]], "Nb": [[9.23, 9.22, 1.93], [0.42, 8.81, 10.63], [1.51, 5.0, 4.49], [7.57, 6.89, 11.0], [2.03, 6.11, 11.01], [6.49, 6.24, 4.97], [5.61, 8.92, 2.37], [10.52, 10.18, 8.08]], "O": [[4.76, 3.44, 8.22], [6.95, 1.78, 7.31], [8.5, 11.03, 5.47], [8.64, 9.65, 7.76], [1.1, 6.94, 4.85], [11.13, 4.4, 9.36], [6.29, 10.46, 6.95], [8.39, 10.45, 0.52], [10.63, 8.89, 6.26], [0.87, 10.79, 7.44], [4.83, 1.57, 10.27], [0.16, 4.44, 5.55], [4.07, 8.73, 7.29], [4.66, 2.3, 4.8], [7.92, 8.61, 10.24], [6.22, 6.58, 9.69], [1.29, 8.98, 2.88], [8.67, 7.63, 1.32], [1.89, 9.73, 11.13], [3.0, 6.63, 1.09], [7.27, 5.33, 0.86], [9.77, 2.16, 4.98], [5.96, 10.67, 0.82], [0.15, 6.85, 11.19], [5.57, 5.0, 6.16], [2.94, 4.29, 6.03], [0.01, 1.85, 9.95], [5.99, 4.76, 3.75], [0.13, 2.01, 1.83], [2.19, 7.59, 9.82], [9.66, 0.64, 7.72], [9.96, 8.85, 3.71], [5.68, 7.56, 3.76], [0.85, 4.43, 0.29], [3.31, 3.84, 1.54], [10.67, 10.37, 9.95], [9.0, 6.09, 10.17], [5.98, 7.87, 0.93], [2.02, 2.97, 8.39], [3.54, 0.27, 6.6], [1.01, 1.83, 6.16], [4.99, 10.36, 4.51], [7.15, 0.3, 9.35], [3.91, 9.62, 2.19], [8.24, 6.3, 4.92], [6.37, 0.91, 3.21], [9.43, 3.62, 0.21], [7.34, 9.65, 2.81], [2.92, 4.74, 10.03], [4.06, 6.29, 8.1], [5.52, 9.17, 9.48], [0.0, 8.38, 8.74], [1.94, 3.13, 3.76], [10.84, 9.34, 0.99], [6.46, 7.42, 6.74], [1.53, 5.64, 7.8], [4.03, 1.14, 1.93], [3.52, 5.34, 3.88], [2.62, 0.36, 4.02], [2.24, 2.23, 0.14], [7.72, 1.82, 0.96], [5.6, 3.41, 0.85], [0.09, 10.98, 4.66], [0.75, 5.03, 2.75], [9.2, 0.15, 2.65], [7.16, 3.37, 9.82], [1.99, 9.48, 5.52]], "Ta": [[0.55, 8.73, 4.55], [5.99, 2.26, 8.91], [3.05, 4.53, 7.96], [1.75, 0.19, 5.81], [4.53, 0.78, 3.76], [5.39, 7.59, 8.26], [6.81, 10.13, 10.48], [1.44, 3.37, 1.98]], "Ti": [[9.78, 0.51, 4.39], [10.42, 5.07, 10.78], [4.08, 2.3, 0.52], [7.39, 0.28, 1.89], [7.41, 3.57, 0.33], [7.86, 0.18, 7.34], [1.24, 3.09, 10.02], [4.67, 10.18, 6.34], [4.53, 4.14, 4.96]]}}, "density": {"method": "The volume that VASP's r²SCAN+rVV10 gave after the learned potential's quench.", "known_error": "It was 4% from the measured density (root mean square) in 45 oxide glasses and dense films.", "g_per_cm3": 5.68}, "thermal_conductivity": {"method": "Calculated by the harmonic theory of Allen and Feldman, in r²SCAN+rVV10 without spin, by our plane-wave PAW DFT code. That relaxed the cell's atoms again at its volume, to 0.003 eV/Å, and found its force constants by perturbation theory, at 500 eV and Γ. They were interpolated to 4×4×4 wavevectors, with the long-ranged forces of the Born charges. A mode's diffusivity sums its couplings to the others by the heat flux, and we gave that sum's delta function a Gaussian's standard deviation of 1.1 meV, which is four spacings of the lower half of the modes. The modes have Bose–Einstein statistics, and the structure is frozen at every temperature. Anharmonicity, the long free paths of sound waves, any electrons' heat and a film's interfaces are left out.", "known_error": "It usually reads low, and it failed its check on films. For about 55 bulk oxide glasses at room temperature, it gave a median 0.8 of the measured value, and 0.65 to 1.1 for eight in ten. About a quarter of those were measured as diffusivities, which we multiplied by our own heat capacities. For 19 oxide and nitride films the median was 0.8 too, but that range was 0.5 to 1.6, and it predicted the changes between one laboratory's films no better than assuming none. In–Zn and In–Ga–Zn oxides read 0.45 to 0.75, and no oxide of Hf or Zr could be checked. Other temperatures are nearly unchecked, and the cold values can be much lower still, as Si₃N₄'s was at 100 K.", "at_300_k_w_per_m_k": 0.606, "along_x_y_and_z_at_300_k_w_per_m_k": [0.635, 0.581, 0.604], "by_temperature_w_per_m_k": {"100 K": 0.303, "150 K": 0.415, "200 K": 0.498, "250 K": 0.56, "300 K": 0.606, "400 K": 0.667, "500 K": 0.702, "600 K": 0.724}}, "dielectric_response": {"method": "Perturbation theory in r²SCAN+rVV10 by our DFT code, on a shifted 2×2×2 mesh, with the ions' part from the harmonic modes at Γ. One soft mode can dominate that part in a cell.", "known_error": "These weren't themselves checked against measurements. In 356 oxide cells both constants were a median 2% above those of a method in VASP, whose static constant erred by about 25% against measured oxides. That one was 1.6 to 1.8 times too high for five of nine films with much La or Zr, and only 0.4 to 0.6 of the four highest measured constants, those of Nb₂O₅, SrTa₂O₆, LaLuO₃ and a bismuth borate.", "electronic_dielectric_constant": 4.46, "static_dielectric_constant": 22.1, "mean_born_charges_e": {"Bi": 4.4, "Nb": 5.8, "O": -2.49, "Ta": 6.25, "Ti": 4.89}}, "run_times": ["r²SCAN+rVV10 relaxation, perturbation theory with a field and Allen–Feldman sums in our DFT code (98 atoms): 734 s on 16 vCPUs (AMD EPYC)."]}